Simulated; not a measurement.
{"material": "amorphous Ta₇₀Si₁₇Hf₁₃ oxide", "family": "amorphous high-κ oxides", "design": {"base": "Ta", "second": "Si", "second_percent": 17, "third": "Hf", "third_percent": 13, "fourth": null, "fourth_percent": 0, "nitrogen": 0}, "nominal_atomic_percent": {"Hf": 3.88, "O": 70.15, "Si": 5.07, "Ta": 20.9}, "method": "One cell of this glass, which learned potentials quenched from the melt and DFT then relaxed. One cell's values scatter about the glass's. Springs kept the hot anions from pairing. So fast a quench leaves more disorder than a real glass has, and the composition may really crystallise or unmix. VASP then calculated the cells in r²SCAN+rVV10 at one k-point, without spin. A cell counts as relaxed if no force is over 0.15 eV/Å. A learned potential proposes how the ions follow a strain or a field, and directions in which it slides are pinned. That can leave one cell's modulus a fifth too high. The moduli are Voigt's averages, an upper bound. Neighbours are counted within 1.32 times the cation's usual distance to its three nearest anions, and their means are over the cations. The mean bond length averages each kind of bond's median. The formation energy is from the elements' crystals and molecules, whose runs had their own cutoff and k-meshes, with no correction. The electrons' responses are plain r²SCAN's. The spectrum is of independent electrons on a finer mesh, with the empty bands raised by HSE06's shift. Tauc's line is fitted where α is 30,000 to 200,000 per cm, and no gap is given where it ends well below the cells' lowest transitions. The index is at 633 nm, from ε∞ in a finite field, with that spectrum's dispersion.", "check_against_measurements": {"summary": "Against measurements on dense films and bulk glasses of oxides and oxynitrides, this method's mean error, and its root-mean-square error in a change, were: density 1% low and 5% (45 cases); Young's modulus 18% low and 21% (29 cases); index 1% high and 3% (34 cases); dielectric constant κ 3% low and 37% (76 cases); Tauc gap 13% low and 23% (31 cases, and 1 with no value). Over amorphous materials of all sorts, they were 1% high and 2% for 50 bond lengths, and 1% high and 13% for 53 coordination numbers. No formation energy or thermal conductivity was compared.", "properties": {"density": {"bar": "met", "least_change_taken_as_resolved": "12%"}, "Young's modulus": {"bar": "missed, with an error in a change of 21% (23% among films), against a bar of 11% and 64% for predicting no change", "least_change_taken_as_resolved": "26%"}, "refractive index": {"bar": "missed, with an error in a change of 4.1% among films, against a bar of 3.5% and 19% for predicting no change", "least_change_taken_as_resolved": "7%"}, "dielectric constant κ": {"bar": "missed, with an error in a change of 37% (45% among films), against a bar of 15% and 90% for predicting no change", "least_change_taken_as_resolved": "57%"}, "Tauc gap": {"bar": "missed, with an error in a change of 23%, against a bar of 9% and 39% for predicting no change", "least_change_taken_as_resolved": "26%"}, "mean bond length": {"bar": "missed, with an error in a change of 2.7% among films, against a bar of 2% and 22% for predicting no change", "least_change_taken_as_resolved": "4%"}, "mean coordination number": {"bar": "missed, with an error in a change of 13% (15% among films), against a bar of 10% and 69% for predicting no change", "least_change_taken_as_resolved": "17%"}}}, "atoms_in_the_cell": {"Hf": 4, "O": 68, "Si": 5, "Ta": 20}, "density_g_per_cm3": 6.761, "youngs_modulus_gpa": 93.55, "mean_coordination": 5.379, "mean_bond_length_angstrom": 1.931, "formation_energy_ev_per_atom": -3.093, "static_dielectric_constant": 15.75, "refractive_index": 1.974, "tauc_gap_ev": 4.946, "bulk_modulus_gpa": 70.996, "shear_modulus_gpa": 36.532, "electronic_dielectric_constant": 3.758, "hse06_gap_between_levels_at_gamma_ev": 4.96, "failures": [], "structure_from_the_learned_potential": {"cubic_cell_side_angstrom": 11.107, "positions_angstrom": {"Hf": [[5.641, 8.897, 9.901], [4.355, 4.543, 1.621], [10.172, 3.493, 10.07], [3.548, 9.298, 7.258]], "O": [[8.921, 2.168, 5.429], [4.421, 0.574, 3.993], [5.68, 3.686, 11.007], [8.563, 0.127, 7.02], [5.775, 5.832, 6.764], [2.177, 0.617, 0.999], [9.571, 2.686, 8.309], [4.306, 0.083, 1.656], [10.743, 4.309, 1.188], [2.178, 7.913, 6.921], [1.511, 6.227, 4.994], [2.681, 10.755, 6.292], [3.407, 4.894, 3.351], [7.78, 7.633, 3.122], [0.306, 4.97, 9.72], [2.419, 6.736, 10.107], [6.488, 1.824, 3.942], [10.928, 10.836, 1.765], [9.741, 5.854, 3.084], [1.96, 3.123, 8.714], [3.009, 2.522, 4.462], [7.322, 5.473, 4.777], [8.36, 3.732, 10.773], [3.924, 6.585, 1.534], [5.292, 3.821, 5.151], [2.869, 4.277, 0.229], [6.19, 1.012, 6.353], [1.849, 8.995, 1.772], [10.193, 2.159, 2.715], [4.306, 2.584, 2.154], [8.607, 9.39, 0.947], [5.11, 9.463, 6.028], [1.463, 0.27, 3.984], [10.74, 7.872, 6.072], [3.873, 4.937, 8.692], [1.211, 6.451, 1.43], [4.817, 7.82, 8.336], [3.954, 10.16, 8.995], [3.854, 2.152, 6.971], [7.069, 5.24, 9.053], [1.615, 2.673, 2.18], [6.462, 9.783, 2.875], [10.033, 10.604, 10.241], [7.271, 3.63, 6.79], [2.328, 4.197, 6.416], [5.727, 10.828, 10.652], [6.712, 1.457, 1.119], [5.623, 6.592, 10.489], [7.528, 8.219, 10.028], [9.884, 9.755, 4.099], [1.732, 10.489, 10.111], [9.586, 8.953, 8.236], [4.099, 1.568, 10.261], [8.168, 0.325, 2.934], [8.078, 3.742, 2.93], [0.066, 10.672, 6.217], [3.971, 8.958, 0.105], [10.467, 8.155, 2.33], [1.271, 1.806, 6.411], [7.017, 1.777, 8.952], [1.461, 8.731, 4.486], [8.466, 6.039, 0.889], [0.062, 2.006, 10.809], [10.335, 7.5, 10.823], [7.969, 9.083, 5.752], [0.419, 4.057, 3.836], [6.262, 5.299, 1.81], [6.587, 9.854, 8.329]], "Si": [[6.463, 4.69, 5.879], [0.155, 3.32, 2.391], [1.386, 0.351, 5.671], [2.345, 2.763, 7.187], [1.205, 7.651, 5.671]], "Ta": [[6.7, 10.244, 6.595], [9.75, 9.457, 6.415], [5.35, 6.024, 8.605], [2.68, 7.552, 0.713], [3.535, 10.906, 10.832], [2.218, 4.814, 9.737], [5.992, 0.459, 2.621], [8.527, 2.09, 3.631], [0.535, 9.544, 3.043], [8.176, 2.013, 7.308], [7.853, 5.715, 2.985], [8.425, 9.372, 2.768], [0.395, 0.233, 0.06], [7.067, 5.115, 10.971], [2.087, 4.49, 4.559], [4.797, 2.013, 5.307], [9.248, 8.851, 10.167], [10.466, 6.401, 1.4], [5.972, 1.718, 10.503], [2.963, 1.388, 2.693]]}}, "structure_relaxed_by_dft": {"cubic_cell_side_angstrom": 11.095, "positions_angstrom": {"Hf": [[5.632, 8.899, 9.898], [4.344, 4.549, 1.611], [10.161, 3.507, 10.08], [3.555, 9.283, 7.25]], "O": [[8.919, 2.165, 5.419], [4.408, 0.565, 3.981], [5.669, 3.682, 11.009], [8.569, 0.122, 7.01], [5.746, 5.834, 6.755], [2.156, 0.598, 1.01], [9.574, 2.686, 8.317], [4.296, 0.085, 1.648], [10.728, 4.314, 1.18], [2.178, 7.906, 6.922], [1.517, 6.215, 4.987], [2.706, 10.749, 6.27], [3.42, 4.878, 3.351], [7.767, 7.623, 3.108], [0.3, 4.983, 9.704], [2.433, 6.734, 10.092], [6.482, 1.802, 3.937], [10.887, 10.814, 1.761], [9.731, 5.85, 3.091], [1.947, 3.103, 8.718], [3.006, 2.513, 4.457], [7.332, 5.47, 4.788], [8.337, 3.717, 10.766], [3.93, 6.592, 1.558], [5.301, 3.803, 5.156], [2.851, 4.259, 0.237], [6.199, 1.032, 6.357], [1.829, 8.989, 1.758], [10.187, 2.147, 2.695], [4.309, 2.587, 2.144], [8.576, 9.371, 0.925], [5.117, 9.449, 6.021], [1.456, 0.268, 3.977], [10.732, 7.849, 6.064], [3.872, 4.9, 8.69], [1.214, 6.45, 1.435], [4.802, 7.828, 8.333], [3.954, 10.168, 8.98], [3.855, 2.147, 6.977], [7.05, 5.244, 9.047], [1.62, 2.676, 2.168], [6.458, 9.756, 2.865], [9.989, 10.608, 10.22], [7.289, 3.648, 6.801], [2.321, 4.194, 6.419], [5.729, 10.821, 10.652], [6.735, 1.456, 1.126], [5.597, 6.588, 10.495], [7.511, 8.181, 9.996], [9.896, 9.738, 4.114], [1.719, 10.493, 10.082], [9.568, 8.925, 8.216], [4.098, 1.58, 10.256], [8.174, 0.301, 2.943], [8.066, 3.737, 2.917], [0.083, 10.649, 6.215], [3.96, 8.962, 0.106], [10.427, 8.169, 2.328], [1.27, 1.803, 6.405], [7.02, 1.774, 8.943], [1.476, 8.716, 4.481], [8.465, 6.036, 0.888], [0.055, 2.017, 10.823], [10.334, 7.505, 10.807], [7.96, 9.088, 5.712], [0.411, 4.056, 3.827], [6.258, 5.295, 1.812], [6.588, 9.852, 8.33]], "Si": [[6.461, 4.692, 5.887], [0.156, 3.319, 2.379], [1.395, 0.348, 5.67], [2.344, 2.758, 7.189], [1.209, 7.635, 5.667]], "Ta": [[6.7, 10.243, 6.588], [9.74, 9.441, 6.393], [5.33, 6.022, 8.599], [2.684, 7.547, 0.712], [3.523, 10.911, 10.807], [2.212, 4.806, 9.726], [5.993, 0.44, 2.611], [8.522, 2.083, 3.621], [0.548, 9.562, 3.056], [8.177, 2.019, 7.308], [7.846, 5.706, 2.992], [8.439, 9.354, 2.754], [0.371, 0.232, 0.054], [7.056, 5.119, 10.969], [2.089, 4.474, 4.552], [4.791, 1.999, 5.308], [9.226, 8.839, 10.141], [10.454, 6.418, 1.403], [5.979, 1.726, 10.5], [2.965, 1.386, 2.678]]}}, "run_times": ["melt and quench on the learned potential PET-MAD-S 1.6 (with VASP's single points, to correct its pressure), 6 runs (97 to 104 atoms): 3,654 to 4,964 s each on 4 vCPUs (AMD EPYC, Intel Xeon).", "r²SCAN+rVV10 relaxation in VASP, 6 runs (97 to 104 atoms): 300 to 1,032 s each on 16 vCPUs (AMD EPYC, Intel Xeon).", "r²SCAN response to a field in VASP, 4 runs (97 to 104 atoms): 1,903 to 3,742 s each on 16 vCPUs (AMD EPYC, Intel Xeon).", "r²SCAN+rVV10 force constants in VASP, 4 runs (97 to 104 atoms): 518 to 714 s each on 16 vCPUs (AMD EPYC).", "r²SCAN+rVV10 elastic constants in VASP, 6 runs (97 to 104 atoms): 556 to 1,859 s each on 16 vCPUs (AMD EPYC, Intel Xeon).", "HSE06 levels in VASP, 4 runs (97 to 104 atoms): 213 to 329 s each on 16 vCPUs (AMD EPYC, Intel Xeon).", "r²SCAN optical spectrum in VASP, 4 runs (97 to 104 atoms): 615 to 851 s each on 16 vCPUs (AMD EPYC, Intel Xeon)."]}